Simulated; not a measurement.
{"formula": "CaIrZnSn", "space_group": "Cmc2_1", "property": "Mössbauer parameters", "of": {"nucleus": "119Sn"}, "method": {"name": "r²SCAN", "program": "dft", "known_error": "In our tests its isomer shifts missed 27 measured ones by 0.12 mm/s on average, and its splittings were typically a quarter off, and too large for tin(II)."}, "notes": ["The parameters are for atoms at rest. Velocities are for the γ ray of 23.87 keV. The splitting has the sign of eQVzz, for the excited level's tabulated quadrupole moment Q of −132 mb (Stone, IAEA, INDC(NDS)-0833, 2021).", "The isomer shift is against CaSnO₃ or SnO₂, from the density at the nucleus by a straight line that is fitted to the measured shifts of 27 sites. How well it ranks similar crystals hasn't been tested.", "Spin–orbit coupling is left out, which can move the gradients at and beside Ir and Sn. In our tests it moved some heavy elements' by next to nothing, and Bi's in Bi₂Se₃ by over half."], "values": {"sites": {"Sn": {"isomer_shift_mm_per_s": 1.72, "quadrupole_splitting_mm_per_s": -0.82, "Vzz_1e21_V_per_m2": 9.84, "asymmetry": 0.06, "Vzz_axis": "at 64° to its shortest bond (to Ir)"}}}, "structure": {"cell": {"a": 4.32, "b": 10.363, "c": 7.308}, "sites": [["Ca", "4a", 0, 0.0699, 0], ["Ir", "4a", 0, 0.2124, 0.4893], ["Zn", "4a", 0, 0.3436, 0.796], ["Sn", "4a", 0, 0.3585, 0.1872]], "relaxed_in": "r²SCAN", "starting_structure": "a calculated one from the Open Quantum Materials Database"}, "ground_state": {"method": "r²SCAN", "program": "dft", "energy_above_hull_meV_per_atom": 23, "magnetic_order": "none"}, "notes_on_the_results": {"notes": ["By Löwdin's projections, Sn's valence shell holds 1.46 s and 3.20 p electrons, of which the p orbital along the axis of Vzz holds 1.08 electrons, and the two across it 1.06 each on average. These counts move charge from anions to cations, so they compare only between sites with like neighbours, and to about 0.03 electron. In our tests an imbalance of under 0.2 electron followed the gradient poorly. In a few test crystals an s electron was worth about +3.6 mm/s of shift, and a p electron −0.4."]}, "run_times": {"this_property": ["r²SCAN single point with electric field gradients, 2 runs (8 atoms): 21 s (1,344 k-points) and 32 s (2,520 k-points) on 16 vCPUs (AMD EPYC).", "r²SCAN single point (8 atoms, 576 k-points): 42 s on 4 vCPUs (AMD EPYC).", "Together these used 17 vCPU-minutes."]}}